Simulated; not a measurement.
{"title": "HF breaking the last Ge–Ge back bond of (*Ge)GeH₃, on Ge(111), with one H on each top Ge atom", "sort": "cleavage of the last back bond", "process": "chemical etching, by neutral molecules or atoms in a vacuum, with no ions, light or solvent", "equation": "(*Ge)GeH₃ + HF(g) → *GeH + GeH₃F(g)", "notation": "A star marks an atom that is bound to the rest of the solid, a dot a dangling bond, and (g) one molecule or atom in the gas.", "surface": "Ge(111), with one H on each top Ge atom. In place of one H, a further Ge atom with H, H and H was bound to the surface.", "molecules": ["HF, hydrogen fluoride"], "series": [{"series": "A molecule breaks one of a surface atom's bonds (the proton's relay: none; the surface: Ge(111), with one H on each top Ge atom; the site: 1; the bond: to *Ge (a back bond); the atom's end groups: H₃; the atom's bonds to the solid: 1; the added atom: Ge)", "what_changes": "the etchant", "here": "HF"}, {"series": "A molecule breaks one of a surface atom's bonds (the etchant: HF; the surface: Ge(111), with one H on each top Ge atom; the site: 1; the bond: to *Ge (a back bond); the atom's end groups: H₃; the atom's bonds to the solid: 1; the added atom: Ge)", "what_changes": "the proton's relay", "here": "none"}, {"series": "A molecule breaks one of a surface atom's bonds (the etchant: HF; the proton's relay: none; the surface: Ge(111), with one H on each top Ge atom; the site: 1; the bond: to *Ge (a back bond); the atom's bonds to the solid: 1; the added atom: Ge)", "what_changes": "the atom's end groups", "here": "H₃"}], "method": {"slab": "The slab was cut from the bulk crystal, with 3 bilayers and an H-capped back. The lowest bilayer and its H are held. For this record DFT relaxed all but the 27 held atoms of the slab's 75 (Ge₅₅H₂₀), in a periodic cell of 12.00 by 12.00 Å at 120° (1.25 nm²) that is 27.5 Å high. The cell's sides and the held atoms' places were set beforehand, with our DFT code, another plane-wave PAW code.", "dft": "Plane-wave PAW DFT in VASP 6.6.1, with a cutoff of 500 eV, a 2×2 mesh of k-points shifted from Γ by 0.5 and 0.5 of a step, Gaussian smearing of 0.01 eV and a dipole correction. Each gas is one molecule in a box, at the same cutoff. The PAW datasets are VASP's F_GW_new, Ge_GW, Ge_d and H_GW, whose projectors are applied in real space on slabs. Of an element's two, the one with the d shell as valence is for its atoms in the bonds that the search named, those that leave, those bound to N, O or F before the step, and a gas's. Structures were converged on r²SCAN+rVV10's own forces, to 0.045 eV/Å unless a doubt says otherwise, by our optimiser, in which a learned potential only chooses the next point. Each energy is then a single point from a fresh start, with its total moment held at a whole number. Where a closed shell on a slab had orbitals that polarise easily, or a narrow gap, a start with opposed moments was tried too, and a triplet if that won, if the gap was narrow or, in r²SCAN+rVV10, if one atom had filled and empty levels close together. A molecule with a small gap was tried at other total moments. Other methods began from r²SCAN+rVV10's moments, and on a slab kept an open shell's total. The lowest state is given, and that search can miss a lower one. The values in HSE06-D3(BJ), rev-vdW-DF2 and RPBE are such single points on r²SCAN+rVV10's structures, and not those methods' own minima or saddles. RPBE has no dispersion term, so can put a state that dispersion binds, as it does a large adsorbed molecule, far too high. Short launches in RPBE start each run, seed its spins, and print the charges of r²SCAN+rVV10's orbitals, which they then hold still. Their energies and forces, of which VASP can warn, aren't used. HSE06's exact exchange is on VASP's coarser grid (PRECFOCK = Fast), which by an estimate puts about 1% of such cases off by 0.02 to 0.05 eV, or over 10% of a small value.", "search": "Paths were searched with the potential PET-MAD (PET-MAD-S 1.6, learned from r²SCAN without spin), with D3(BJ) added. From 1 choice of reacting atoms it relaxed 112 poses with the bonds half made, tried to climb from 19 of them to saddles, and drove the bonds from 10 other starts, and found 28 paths, repeats included. 3 of the lowest paths were then tried in DFT. The record gives one that runs downhill from the gas if there is one, and otherwise the lowest, preferring those without side reactions. Each saddle has a negative curvature in DFT, and was followed down on both sides. A lower path, or another reaction altogether, may exist. Any barrier between the gas and the path's start wasn't searched for in DFT. Beside those counts, a second search from 40 new starts, with another learned potential, offered DFT one further path. The lowest product was also sought by a second search, from new starts.", "clusters": "A value “on a cluster” is the slab's in HSE06-D3(BJ), plus the named method's less HSE06-D3(BJ)'s on H13FGe5, which is cut from each structure around the reacting atoms, with H on its 9 cut bonds. A gas is its own cluster. Those runs are PySCF's, all-electron and scalar-relativistic (X2C), with density fitting and no counterpoise correction. The functionals are in x2c-TZVPPall with added diffuse functions, and the VV10 and rVV10 terms are evaluated on densities that were converged without them. CCSD(T) is on restricted Hartree–Fock orbitals in x2c-TZVPPall, with a frozen core, and without the empty natural orbitals that MP2 and HSE06 hardly fill. MP2 adds those orbitals and the step to x2c-QZVPPall with diffuse functions, without extrapolating. Whatever the cluster leaves out, such as most of a molecule's binding by dispersion, stays the hybrid's. As a test of the cut, the change from r²SCAN+rVV10 to HSE06-D3(BJ) in the barrier differs by 0.01 eV between cluster and slab, or 1% of that value. In six steps of deposition, ωB97M-V's values on a cluster lay a mean 0.07 eV (6%) from its values on the whole slab in our DFT code, mostly binding more, and 0.19 eV (25%) for one adsorption.", "zero_point_terms": "They are harmonic, from the vibrations of 10 atoms at and around the reacting bonds, with all the others held. DFT's are from central differences of 0.03 Å, which soften the turning of an X–H, so that a free H₂'s or HF's reads up to about 200i cm⁻¹. "}, "known_errors": ["Where 17 saddles from the same search were set against experiments, mostly for small molecules on silicon and metals, r²SCAN+rVV10's energy from the gas was off by 0.38 eV on average (70% of their mean size), and too low in 16. Against seven measured activation energies of eliminations from silanes, halodisilanes and germanes in the gas, r²SCAN+rVV10 with zero-point terms was off by 0.18 eV on average (8%), and missed our mark on the changes between like reactions (0.28 eV off, or about 100% of their mean size). On those molecules ωB97M-V (7%) and CCSD(T) (5%) met our marks. The highest step of one atom's removal didn't predict the measured activation energies of eight whole etches of Si and SiO₂, and missed our mark. Three of those, all by halogens or their atoms, had a stage for which no path to a stable product was found, and the other five were off by 0.8 eV on average (about 80%). These checks, and any counts of repeated searches, are from calculations in our DFT code, another code. The quickest 26 of 28 steps that were searched afresh in both codes had the same sort of outcome, though in one a search found only a part of the path. Their r²SCAN+rVV10 barriers and other energies differed by a mean 0.018 eV (under 2%), and by at most 0.05 eV but for two reaction energies (0.13 and 0.28 eV), whose searches probably found different products. The other 2 weren't compared.", "In a random 44 steps with a whole barrier, a harder search from another seed moved that by a mean 0.04 eV (3%), and lowered no highest saddle by over 0.05 eV, but in two it found only a barrier 0.3 or 0.5 eV (5 or 48%) higher. Of eight with a partial or stray path, it lowered one by 1.05 eV (75% of those barriers' mean). Of 11 with no barrier, it gave a saddle in one. ", "Energies are electronic ones, extrapolated to no smearing, with no zero-point, thermal or entropy terms and no spin–orbit coupling. They hold for this slab and coverage, and the slab's size wasn't varied for this case."], "reacting_bonds": {"mechanism_searched": "The reacting Ge atom gains F, and the Ge atom from which it parts gains H.", "site_and_mechanism": "directly", "bonds_to_form": ["Ge72–F76", "Ge46–H77"], "bonds_to_break": ["F76–H77", "Ge72–Ge46"]}, "outcome": "One saddle was found on the path.", "values": [{"quantity": "barrier", "definition": "The energy of the saddle less that of the path's start.", "eV": {"r²SCAN+rVV10": 1.75, "CCSD(T) on a cluster": 2.12, "HSE06-D3(BJ)": 1.89, "rev-vdW-DF2": 1.64, "RPBE": 1.76, "ωB97M-V on a cluster": 1.95}, "agreement": "The slab's 3 methods with dispersion span 0.25 eV, or 14% of r²SCAN+rVV10's value.", "zero_point_term_to_add_eV": {"r²SCAN+rVV10": -0.08}}, {"quantity": "saddle's energy from the gas", "definition": "The energy of the saddle less that of the reactants apart. It's negative where the saddle lies below the gas's level.", "eV": {"r²SCAN+rVV10": 1.58, "CCSD(T) on a cluster": 1.98, "HSE06-D3(BJ)": 1.74, "rev-vdW-DF2": 1.47, "RPBE": 1.75, "ωB97M-V on a cluster": 1.8}, "agreement": "The slab's 3 methods with dispersion agree on the sign, and span 0.27 eV, or 17% of r²SCAN+rVV10's value. RPBE, without dispersion, has the same sign as r²SCAN+rVV10.", "zero_point_term_to_add_eV": {"r²SCAN+rVV10": -0.03}}, {"quantity": "reverse barrier", "definition": "The energy of the saddle less that of the path's end.", "eV": {"r²SCAN+rVV10": 1.63, "CCSD(T) on a cluster": 1.98, "HSE06-D3(BJ)": 1.67, "rev-vdW-DF2": 1.49, "RPBE": 1.69, "ωB97M-V on a cluster": 1.88}, "agreement": "The slab's 3 methods with dispersion span 0.18 eV, or 11% of r²SCAN+rVV10's value.", "zero_point_term_to_add_eV": {"r²SCAN+rVV10": -0.06}}, {"quantity": "adsorption energy", "definition": "The energy of the path's start less that of the reactants apart. It's negative where the gas binds, before it reacts. Only places near the reacting sites were searched.", "eV": {"r²SCAN+rVV10": -0.18, "CCSD(T) on a cluster": -0.14, "HSE06-D3(BJ)": -0.15, "rev-vdW-DF2": -0.17, "RPBE": 0.0, "ωB97M-V on a cluster": -0.15}, "agreement": "The slab's 3 methods with dispersion agree on the sign, and span 0.03 eV, or 17% of r²SCAN+rVV10's value.", "zero_point_term_to_add_eV": {"r²SCAN+rVV10": 0.04}}, {"quantity": "reaction energy", "definition": "The energy of the products apart less that of the reactants apart. It's negative where the step releases energy. The surface after was relaxed from this path's end, and may not be in its lowest form.", "eV": {"r²SCAN+rVV10": 0.11, "CCSD(T) on a cluster": 0.23, "HSE06-D3(BJ)": 0.32, "rev-vdW-DF2": 0.15, "RPBE": -0.08, "ωB97M-V on a cluster": 0.15}, "agreement": "The slab's 3 methods with dispersion agree on the sign, and span 0.21 eV, or 191% of r²SCAN+rVV10's value. RPBE, without dispersion, has the opposite sign to r²SCAN+rVV10.", "zero_point_term_to_add_eV": {"r²SCAN+rVV10": 0.01}}, {"quantity": "reaction energy before anything leaves", "definition": "The energy of the path's end less that of the reactants apart.", "eV": {"r²SCAN+rVV10": -0.05, "CCSD(T) on a cluster": 0.01, "HSE06-D3(BJ)": 0.07, "rev-vdW-DF2": -0.01, "RPBE": 0.06, "ωB97M-V on a cluster": -0.08}, "agreement": "The slab's 3 methods with dispersion disagree on the sign, and span 0.12 eV. RPBE, without dispersion, has the opposite sign to r²SCAN+rVV10.", "zero_point_term_to_add_eV": {"r²SCAN+rVV10": 0.03}}, {"quantity": "desorption energy of what leaves", "definition": "The energy of the products apart less that of the path's end. It includes the surface's relaxation afterwards, and no barrier to it was searched for.", "eV": {"r²SCAN+rVV10": 0.16, "CCSD(T) on a cluster": 0.22, "HSE06-D3(BJ)": 0.25, "rev-vdW-DF2": 0.16, "RPBE": -0.14, "ωB97M-V on a cluster": 0.23}, "agreement": "The slab's 3 methods with dispersion agree on the sign, and span 0.09 eV, or 56% of r²SCAN+rVV10's value. RPBE, without dispersion, has the opposite sign to r²SCAN+rVV10.", "zero_point_term_to_add_eV": {"r²SCAN+rVV10": -0.02}}], "rate_constants": {"about": "log₁₀ of rates in s⁻¹ over one saddle at one site, by harmonic transition-state theory. Each takes its method's energies, and r²SCAN+rVV10's quantum vibrations of the atoms that the zero-point terms cover, with those under 50 cm⁻¹ raised to that. The spread is that of the methods with dispersion. It isn't the whole error, since tunnelling, other paths, anharmonic motion and the other atoms' entropy are left out. None is given where a barrier is too low for the theory, or from a molecule that the method binds by under 3kT. They haven't been checked against measurements, and aren't rates of growth or etching.", "tables": [{"of": "From the gas over the saddle. It's for a free site and an ideal gas at 1 Torr, and holds while adsorbed molecules mostly desorb again. None is given where they would mostly fill the site.", "rates": [{"celsius": 25, "log10_per_second": {"r²SCAN+rVV10": -23.2, "CCSD(T) on a cluster": -30.0, "HSE06-D3(BJ)": -25.9, "rev-vdW-DF2": -21.5, "RPBE": -26.2, "ωB97M-V on a cluster": -26.9}, "spread_in_decades": 8.5}, {"celsius": 250, "log10_per_second": {"r²SCAN+rVV10": -12.1, "CCSD(T) on a cluster": -16.0, "HSE06-D3(BJ)": -13.7, "rev-vdW-DF2": -11.1, "RPBE": -13.8, "ωB97M-V on a cluster": -14.3}, "spread_in_decades": 4.9}, {"celsius": 600, "log10_per_second": {"r²SCAN+rVV10": -6.1, "CCSD(T) on a cluster": -8.5, "HSE06-D3(BJ)": -7.1, "rev-vdW-DF2": -5.6, "RPBE": -7.2, "ωB97M-V on a cluster": -7.4}, "spread_in_decades": 2.9}]}, {"of": "From the path's start over the saddle. The molecule can desorb instead, so this doesn't rank gases by how readily they react.", "rates": [{"celsius": 25, "log10_per_second": {"r²SCAN+rVV10": -16.5, "CCSD(T) on a cluster": -22.7, "HSE06-D3(BJ)": -18.8, "rev-vdW-DF2": -14.6, "RPBE": null, "ωB97M-V on a cluster": -19.8}, "spread_in_decades": 8.1}]}, {"of": "Backwards from the path's end over the saddle. The molecule can desorb instead, so this doesn't rank gases by how readily they react.", "rates": [{"celsius": 25, "log10_per_second": {"r²SCAN+rVV10": -14.4, "CCSD(T) on a cluster": -20.3, "HSE06-D3(BJ)": -15.1, "rev-vdW-DF2": -12.0, "RPBE": null, "ωB97M-V on a cluster": -18.6}, "spread_in_decades": 8.3}, {"celsius": 250, "log10_per_second": {"r²SCAN+rVV10": -2.9, "CCSD(T) on a cluster": -6.2, "HSE06-D3(BJ)": -3.3, "rev-vdW-DF2": -1.5, "RPBE": null, "ωB97M-V on a cluster": -5.3}, "spread_in_decades": 4.7}, {"celsius": 600, "log10_per_second": {"r²SCAN+rVV10": null, "CCSD(T) on a cluster": null, "HSE06-D3(BJ)": 3.0, "rev-vdW-DF2": null, "RPBE": null, "ωB97M-V on a cluster": null}}]}]}, "notes": ["A separate search over sites and conformers found no product of this equation alone that lies more than 0.05 eV below this path's."], "states": {"about": "All of these are r²SCAN+rVV10's, unless a key names another method. An atom's number is its place in the cell, and a bonded neighbour is any atom within about 1.3 times the sum of the covalent radii, which at a saddle can be a mere contact. Energies count from the surface before the step, with any arriving gas far away. An imaginary wavenumber is from DFT's curvature along a direction that the optimiser's model gave, so its size is roughly a lower limit. Stiff vibrations are the harmonic ones above 1300 cm⁻¹, of the atoms around the reacting bonds alone. A slab's gap and edges are those of the whole thin slab at its k-points, surface states and underside included, so they aren't the material's own. Those points omit Γ, so they can overstate even the slab's gap, and serve only to compare states. Where a molecule has no bound empty level, its LUMO is a state of its box. The dipole is the whole cell's, and is positive where its positive end is on top. Bader's charges are left out where their basins were doubtful, and on a slab with covalent bonds between like atoms, where their signs can mislead. Hirshfeld's are on another scale, and are usually several times smaller. ", "in_order": [{"state": "the surface before the step", "is": "a minimum", "lengths_Å": {"Ge72–Ge46": 2.42}, "stiff_vibrations_per_cm": [2116, 2137, 2138], "bonded_neighbours_Å": {"Ge46": "Ge72 2.42, Ge40 2.44, Ge39 2.44, Ge37 2.45", "Ge72": "H75 1.53, H73 1.53, H74 1.53, Ge46 2.42"}, "hirshfeld_charges_e": {"Ge46": 0.0, "Ge72": 0.17}, "gap_eV": {"r²SCAN+rVV10": 1.49, "HSE06-D3(BJ)": 1.82}, "band_edges_from_the_vacuum_eV": {"r²SCAN+rVV10": {"highest_filled": -4.68, "lowest_empty": -3.19}, "HSE06-D3(BJ)": {"highest_filled": -4.85, "lowest_empty": -3.04}}, "dipole_e_Å": 0.01}, {"state": "the arriving gas", "is": "a molecule of HF", "lengths_Å": {"F76–H77": 0.92}, "stiff_vibrations_per_cm": [4055], "bonded_neighbours_Å": {"F76": "H77 0.92", "H77": "F76 0.92"}, "hirshfeld_charges_e": {"F76": -0.22, "H77": 0.22}, "homo_lumo_gap_eV": {"r²SCAN+rVV10": 9.72, "HSE06-D3(BJ)": 10.73}}, {"state": "the path's start", "is": "a minimum", "energy_eV": -0.18, "lengths_Å": {"Ge72–F76": 3.57, "Ge46–H77": 4.33, "F76–H77": 0.93, "Ge72–Ge46": 2.42}, "stiff_vibrations_per_cm": [2120, 2140, 2152, 3729], "bonded_neighbours_Å": {"Ge46": "Ge72 2.42, Ge39 2.44, Ge40 2.44, Ge37 2.44", "Ge72": "H73 1.52, H75 1.53, H74 1.53, Ge46 2.42", "F76": "H77 0.93", "H77": "F76 0.93"}, "hirshfeld_charges_e": {"Ge46": 0.0, "Ge72": 0.18, "F76": -0.2, "H77": 0.14}, "gap_eV": {"r²SCAN+rVV10": 1.49, "HSE06-D3(BJ)": 1.82}, "dipole_e_Å": -0.2}, {"state": "the saddle", "is": "a saddle", "energy_eV": 1.58, "lengths_Å": {"Ge72–F76": 2.08, "Ge46–H77": 1.93, "F76–H77": 1.08, "Ge72–Ge46": 2.99}, "angles_deg": {"H77–F76–Ge72": 81, "Ge46–Ge72–F76": 70, "F76–H77–Ge46": 163, "Ge72–Ge46–H77": 47}, "imaginary_wavenumber_per_cm": 513, "stiff_vibrations_per_cm": [1547, 2131, 2156, 2192], "bonded_neighbours_Å": {"Ge46": "H77 1.93, Ge37 2.45, Ge39 2.45, Ge40 2.45, Ge72 2.99", "Ge72": "H73 1.52, H74 1.52, H75 1.53, F76 2.08, Ge46 2.99", "F76": "H77 1.08, Ge72 2.08", "H77": "F76 1.08, Ge46 1.93"}, "hirshfeld_charges_e": {"Ge46": -0.04, "Ge72": 0.35, "F76": -0.14, "H77": 0.06}, "gap_eV": {"r²SCAN+rVV10": 1.49, "HSE06-D3(BJ)": 1.82}, "dipole_e_Å": 0.18}, {"state": "the path's end", "is": "a minimum", "energy_eV": -0.05, "lengths_Å": {"Ge72–F76": 1.75, "Ge46–H77": 1.54, "F76–H77": 2.7, "Ge72–Ge46": 4.16}, "stiff_vibrations_per_cm": [2053, 2145, 2167, 2171], "bonded_neighbours_Å": {"Ge46": "H77 1.54, Ge39 2.43, Ge37 2.44, Ge40 2.44", "Ge72": "H75 1.52, H73 1.52, H74 1.52, F76 1.75", "F76": "Ge72 1.75", "H77": "Ge46 1.54"}, "hirshfeld_charges_e": {"Ge46": 0.05, "Ge72": 0.39, "F76": -0.26, "H77": -0.06}, "gap_eV": {"r²SCAN+rVV10": 1.49, "HSE06-D3(BJ)": 1.82}, "dipole_e_Å": -0.14}, {"state": "the surface after the step", "is": "a minimum", "lengths_Å": {"Ge46–H77": 1.54}, "stiff_vibrations_per_cm": [2037], "bonded_neighbours_Å": {"Ge46": "H77 1.54, Ge39 2.44, Ge40 2.44, Ge37 2.44", "H77": "Ge46 1.54"}, "hirshfeld_charges_e": {"Ge46": 0.05, "H77": -0.06}, "gap_eV": {"r²SCAN+rVV10": 1.49, "HSE06-D3(BJ)": 1.82}, "band_edges_from_the_vacuum_eV": {"r²SCAN+rVV10": {"highest_filled": -4.69, "lowest_empty": -3.2}, "HSE06-D3(BJ)": {"highest_filled": -4.87, "lowest_empty": -3.06}}, "dipole_e_Å": 0.0}, {"state": "the leaving gas", "is": "a molecule of GeH₃F", "lengths_Å": {"Ge72–F76": 1.75}, "stiff_vibrations_per_cm": [2159, 2179, 2180], "bonded_neighbours_Å": {"Ge72": "H73 1.52, H74 1.52, H75 1.52, F76 1.75", "F76": "Ge72 1.75"}, "hirshfeld_charges_e": {"Ge72": 0.42, "F76": -0.27}, "homo_lumo_gap_eV": {"r²SCAN+rVV10": 7.68, "HSE06-D3(BJ)": 8.42}}]}, "structures": {"about": "Positions in Å of the reacting groups and the atoms that hold them, with the vacuum along +z. The minima and saddles are r²SCAN+rVV10's. The slab is periodic in its plane, so two bonded atoms may be printed a cell apart.", "the path's start": "Ge37 2.01 8.08 14.06; Ge39 4.02 4.62 14.08; Ge40 6.00 8.07 14.06; Ge46 4.00 6.93 14.88; Ge72 4.02 7.02 17.31; H73 5.30 6.38 17.85; H74 3.97 8.49 17.72; H75 2.81 6.30 17.88; F76 3.93 3.51 17.93; H77 3.19 3.47 17.37", "the saddle": "Ge37 2.04 8.06 14.09; Ge39 4.00 4.64 14.04; Ge40 5.98 8.06 14.10; Ge46 4.00 6.91 14.98; Ge72 4.54 7.95 17.73; H73 6.00 7.81 17.36; H74 3.77 9.11 17.11; H75 4.32 7.92 19.24; F76 3.68 6.06 17.83; H77 3.72 6.18 16.75", "the path's end": "Ge37 2.00 8.08 14.06; Ge39 4.00 4.61 14.04; Ge40 6.00 8.08 14.10; Ge46 3.99 6.91 14.84; Ge72 4.97 8.55 18.54; H73 6.19 8.09 17.76; H74 3.98 9.32 17.67; H75 5.33 9.30 19.82; F76 4.15 7.10 19.06; H77 3.96 6.86 16.38"}, "run_times": ["relaxations with the learned potential PET-MAD and D3(BJ) (75 atoms): 37 s on 8 vCPUs (Intel Xeon).", "search for the step's paths with the learned potential PET-MAD and D3(BJ) (77 atoms): 799 s on 16 vCPUs (AMD EPYC).", "starts for a second search with the learned potential PET-MAD and D3(BJ) (77 atoms): 304 s on 8 vCPUs (AMD EPYC).", "searches for saddles and their ends with a learned potential, and not DFT (77 atoms): 38 s on one shared H100.", "single points on a second search's paths with the learned potential PET-MAD and D3(BJ) (77 atoms): 33 s on 4 vCPUs (Intel Xeon).", "search for the lowest product with the learned potential PET-MAD and D3(BJ) (77 atoms): 72 s on 16 vCPUs (AMD EPYC).", "first guesses at the step's saddles with the learned potential PET-MAD and D3(BJ) (77 atoms): 328 s on 16 vCPUs (AMD EPYC).", "relaxations with a learned potential, and not DFT (72 atoms): 14 s on one shared H100.", "checks of the proposed structures with the learned potential PET-MAD and D3(BJ) (77 atoms): 32 s on 8 vCPUs (Intel Xeon).", "single points of a molecule or a capped cluster in HSE06-D3(BJ), ωB97M-V, r²SCAN+rVV10, in a triple-zeta basis, in PySCF, 7 runs (2 to 19 atoms): 10 to 209 s each on 8 vCPUs (AMD EPYC, Intel Xeon).", "CCSD(T) of a molecule or a capped cluster in a triple-zeta basis, with MP2 in a quadruple-zeta one, in PySCF, 5 runs (14 to 19 atoms): 338 to 2,529 s each on 16 vCPUs (AMD EPYC, Intel Xeon).", "CCSD(T) of a molecule or a capped cluster in a triple-zeta basis, with MP2 in a quadruple-zeta one, in PySCF, 2 runs (2 to 5 atoms): 10 to 16 s each on 8 vCPUs (AMD EPYC)."]}